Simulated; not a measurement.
{"formula": "AgAlGeTe4", "space_group": "I-4", "property": "second-order optical susceptibility", "method": {"name": "r²SCAN perturbation theory to third order, for the electrons at low frequency with the ions held, on the structure from r²SCAN+rVV10", "program": "The DFT code, with our own scripts for the figures over directions", "known_error": "In our tests on CdTe, ZnGeP₂, GaAs and ZnO, whose gaps in r²SCAN are under 1.5 eV, the largest entries were 1.2, 1.2, 1.35 and 3.2 times those measured with infrared light (ZnO's by Zu et al., arXiv:2304.14532), and a smaller entry was far rougher."}, "notes": ["The response has local fields but no excitons, and keeps r²SCAN's own gap, which is about 0.7 eV on its k-mesh, though a mesh can miss the band edges.", "d is half of χ⁽²⁾, in Voigt's notation with x, y and z along a, b and c. Symmetry, and Kleinman's at low frequency, gives the entries that aren't listed, and all change sign in the inverted crystal.", "A powder's d is Kurtz and Perry's root mean square over orientations, which ignores phase matching. The largest d is a size, without its sign.", "The values leave out spin–orbit coupling.", "The remaining notes are on the crystal's structure and ground state.", "r²SCAN+rVV10 puts Cu's and Ag's filled d levels too high, so such a compound's gap is typically 0.6 to 1.1 eV too narrow, and can close.", "With spin–orbit coupling a gap in r²SCAN+rVV10 is usually too narrow, so it needn't be nearer the real one than the gap without."], "values": {"powder_d_pm_per_V": 165, "largest_d_with_pump_and_harmonic_polarised_alike_pm_per_V": 226, "light_polarised_for_that_d": "at θ = 55° from z and φ = −34° from x", "d_pm_per_V": {"d14": 182, "d31": -71.9}, "refractive_indices_for_light_polarised": {"across c": 3.177, "along c": 3.22}, "miller_ratio_pm_per_V": 0.213}, "structure": {"cell": {"a": 6.124, "c": 11.541}, "sites": [["Ag", "2a", 0, 0, 0], ["Al", "2c", 0, 0.5, 0.25], ["Ge", "2b", 0, 0, 0.5], ["Te", "8g", 0.2221, 0.2534, 0.6381]], "relaxed_in": "r²SCAN+rVV10", "starting_structure": "a calculated one, made by putting other elements into a structure from the Materials Project or the Crystallography Open Database and relaxing it with the learned potential PET-OMat"}, "ground_state": {"method": "r²SCAN+rVV10", "program": "dft", "energy_above_hull_meV_per_atom": 0, "magnetic_order": "none"}, "notes_on_the_results": {"notes": ["Miller's ratio is the powder's d over the cube of the mean linear susceptibility. The run bounds its own numerical error at 0.04 pm/V in an entry of d."]}, "run_times": {"this_property": ["r²SCAN DFPT Raman tensors and χ⁽²⁾ with their ground state (7 atoms, 4×4×4 k-mesh, 9×9×9 k-mesh for the density and further k-points of its own for the field's response): 11 min on 16 vCPUs (Intel Xeon)."]}}